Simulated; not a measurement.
{"formula": "CrAsS", "space_group": "P2_13", "property": "piezoelectric response", "method": {"name": "r²SCAN, from the Berry phases and stresses of strained cells, the Born charges and the vibrations at Γ, at 0 K, with those charges from Berry phases, and with the electronic permittivity in HSE06, in its magnetic order", "program": "dft", "known_error": "In our tests of r²SCAN on three crystals like wurtzite, d₃₃ was 2 to 20% from the measured one, and a soft crystal's coefficients, or those whose electrons' and atoms' parts largely cancel, can be much further off; none of those tests was on a magnet."}, "notes": ["Perturbation theory here doesn't take r²SCAN with spin, so the electronic permittivity, on which k² and g rest in part, is HSE06's. In our tests HSE06's electronic permittivity was 5% below the measured one in MnO, and 7 to 25% below PBEsol+U's in four oxides.", "The coefficients are the independent ones of one domain, in Voigt's notation, with x along a and y in the plane of a and b. e is for a held strain, and d for a free crystal. Both change sign in the inverted crystal.", "The remaining notes are on the crystal's structure and ground state.", "r²SCAN can choose the wrong magnetic order, or give one to a crystal that really has none."], "caution": "The crystal's structure or ground state is in some doubt; see the notes after the results.", "values": {"largest_longitudinal_e_C_per_m2": 0.14, "largest_longitudinal_d_pC_per_N": 1.2, "largest_shear_d_pC_per_N": 2.1, "size_of_hydrostatic_d_pC_per_N": 0.0, "largest_longitudinal_g_mV_m_per_N": 10.2, "largest_thickness_coupling_k2_percent": 0.1, "largest_shear_thickness_coupling_k2_percent": 0.2, "largest_clamped_film_e31f_C_per_m2": 0.14, "largest_harvesting_figure_GPa": 0.17, "e_C_per_m2": {"e14": -0.12}, "d_pC_per_N": {"d14": -2.1}, "elastic_constants_GPa": {"C11": 210, "C12": 42.4, "C44": 57.8}}, "structure": {"cell": {"a": 5.951}, "sites": [["Cr", "4a", 0.2578, 0.2578, 0.2578], ["As", "4a", 0.6357, 0.6357, 0.6357], ["S", "4a", 0.8582, 0.8582, 0.8582]], "relaxed_in": "r²SCAN", "starting_structure": "a guess, made by putting other elements into a known structure and scaling its cell"}, "ground_state": {"method": "r²SCAN", "program": "dft", "energy_above_hull_meV_per_atom": 70, "magnetic_order": "ferromagnetic"}, "notes_on_the_results": {"notes": ["The longitudinal e is largest in size along [111], at −0.14 C/m². Of that, −0.10 comes from the electrons with the atoms held, and −0.04 from the atoms' shifts.", "A plate's most nearly longitudinal thickness vibration has a coupling k² of up to 0.1%, with the plate's normal along [111]. Along it, the static permittivity with the cell held is 13.4, and the stiffness against stretching is 175 GPa. A shear thickness vibration's k² is up to 0.2%, with the normal along (x, y, z) = (0.71, 0.00, 0.71). Its motion is along (x, y, z) = (0.00, 1.00, 0.00), with an e of 0.12 C/m² in size and a stiffness at zero field of 57.8 GPa. The static permittivity along that normal is 13.4.", "In a film that its substrate holds in the plane, the transverse coefficient e₃₁,f, which is the charge on its faces for a stretch in the plane, is up to 0.14 C/m² in size, with the film's normal along (x, y, z) = (0.39, 0.39, 0.84). With that normal, e₃₁,f is +0.14 C/m² for a stretch along (x, y, z) = (0.71, −0.71, 0.00), against +0.02 for one across that. Of the +0.14, +0.10 comes from the electrons with the atoms held, and +0.04 from the atoms' shifts. The harvesting figure e₃₁,f²/ε is up to 0.17 GPa, with the normal along (x, y, z) = (0.39, 0.39, 0.84), where the film's relative permittivity is 13.5.", "In size, the largest longitudinal d is 1.2 pC/N, along [111]. The largest voltage coefficient g of a plate with electrodes on its faces, which is d over the free crystal's permittivity, both along its normal, is 10.2 mV m/N, along [111]. The largest shear coefficient of any cut is 2.1 pC/N in size, with the field along [001], and the shear in the plane normal to the field. The crystal isn't polar, so an equal pressure on all sides gives no polarisation.", "For comparison, the crystal was relaxed again and calculated wholly in PBEsol, with a U of 2.8 eV on Cr. Its volume there is 1.7% smaller. Its gap on the k-mesh is then 0.81 eV. That gives a largest longitudinal e of 0.16 C/m² and d of 1.6 pC/N. That relaxation, and any run in PBEsol with phonons or Berry phases, count in this record's times, but not in its values.", "The remaining notes are on the crystal's structure and ground state.", "Without a U, the gap in r²SCAN of a compound with moments on an open d shell can be several times too narrow."]}, "run_times": {"this_property": ["r²SCAN finite-difference Γ-point phonons with their ground state (12 atoms, 5×5×5 k-mesh, spin-polarised): 1.7 min on 16 vCPUs (Intel Xeon).", "r²SCAN single point with Berry-phase polarisation, 2 runs (12 atoms, spin-polarised): 17 s (5×5×5 k-mesh) and 29 s (6×6×6 k-mesh) on 4 vCPUs (Intel Xeon).", "r²SCAN single point with Berry-phase polarisation, 8 runs (12 atoms, spin-polarised): from 20 s to 44 s (both of those: 5×5×5 k-mesh) on 16 vCPUs (Intel Xeon), summing to 4.1 min.", "HSE06 single point (12 atoms, 3×3×3 k-mesh, spin-polarised): 36 s on 16 vCPUs (Intel Xeon).", "HSE06 DFPT permittivity and Born charges with their ground state (12 atoms, 3×3×3 k-mesh, 8×8×8 k-mesh for the field's response in a reduced basis, 2×2×2 k-mesh for the exact exchange in that response, spin-polarised): 16 min on 32 vCPUs (Intel Xeon).", "PBEsol+U single point, 3 runs (12 atoms, spin-polarised): from 10 s (54 k-points) to 13 s (256 k-points) on 4 vCPUs, summing to 34 s.", "PBEsol+U relaxation (12 atoms, 5×5×5 k-mesh, spin-polarised, 5 steps): 15 s on 4 vCPUs (AMD EPYC).", "PBEsol+U single point with band energies, 2 runs (12 atoms, 250 k-points, spin-polarised): 18 s (bands at 66 k-points) and 21 s (bands at 62 k-points) on 16 vCPUs (Intel Xeon).", "PBEsol+U single point with band energies, 3 runs (12 atoms, 250 k-points, spin-polarised): from 22 s (bands at 20 k-points) to 26 s (bands at 27 k-points) on 4 vCPUs (Intel Xeon), summing to 74 s.", "PBEsol+U DFPT Γ-point phonons, permittivity and Born charges with their ground state (12 atoms, 108 k-points, further k-points of its own for the field's response, spin-polarised): 92 s on 16 vCPUs (Intel Xeon).", "PBEsol+U single point with Berry-phase polarisation (12 atoms, 6×6×6 k-mesh, spin-polarised): 18 s on 4 vCPUs (Intel Xeon).", "PBEsol+U single point with Berry-phase polarisation, 2 runs (12 atoms, 6×6×6 k-mesh, spin-polarised): 20 to 22 s each on 16 vCPUs.", "Together these used 11 vCPU-hours."]}}